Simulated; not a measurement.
{"formula": "LiCuNpO4", "space_group": "Imma", "property": "magnetic ground state among collinear orders", "method": {"name": "r²SCAN", "program": "dft", "known_error": "On compounds of Ce, Yb and the actinides in our tests, it told rightly whether a magnet has a net moment or is an antiferromagnet in 29 of 41, and gave moments to 30 of 43 that have no magnetic order."}, "notes": ["The moments are spins alone, and a site's is that within a sphere whose radius is about 0.4 of its atom's shortest bond.", "A label such as O1 counts that element's sites, in the structure's order.", "The values with spin–orbit coupling rest on a further run, with no atom moved and the spins started along c. All the others leave it out. A small change in an actinide's spin doesn't show that the coupling matters little.", "The polarisation is averaged over about 0.1 eV.", "r²SCAN binds monovalent Cu in oxides too weakly against divalent Cu and the metal, by about 0.1 eV for each Cu atom in our test against measurement. So it makes Cu₂O unstable against CuO and Cu, though the real one is stable.", "A partly filled 5f shell has several states in r²SCAN, and a calculation can end in one that is up to 0.1 eV per atom above the lowest, with another gap and another ranking of the magnetic orders.", "The moments on neptunium are the spins alone, without the orbital moment, which opposes the spin and is usually as large or larger. The real moments on neptunium, and their order, may be quite different, or they may vanish.", "Without a U, r²SCAN can turn an insulating oxide or halide with moments into a metal.", "r²SCAN can give a metal moments that are too large, or that the real one lacks, and can choose the wrong order."], "caution": "Some of these results are doubtful; see the notes after them.", "values": {"magnetic_order": "ferromagnetic", "kind_of_order_is_decided_in_this_method": false, "net_moment_μB_per_formula_unit": 1.0, "magnetisation_T": 0.13, "site_moments_μB": {"Cu": -0.07, "Np": 0.94, "O1": -0.05, "O2": -0.06}, "spin_polarisation_at_fermi_level_percent": 91, "with_spin_orbit": {"sizes_of_spin_moments_μB": {"Np": 0.89}, "net_spin_moment_μB_per_formula_unit": 0.95}, "without_it_on_the_same_k_points": {"sizes_of_spin_moments_μB": {"Np": 0.94}, "net_spin_moment_μB_per_formula_unit": 1.0}, "list_of_orders": [{"order": "parallel spins", "energy_meV_per_magnetic_atom": 0}, {"order": "spins opposed in none of the Np–Np pairs at 3.62 Å, half at 5.04 Å and all at 6.16 Å", "energy_meV_per_magnetic_atom": 1.4}, {"order": "spins opposed in none of the Np–Np pairs at 3.62 Å, all at 5.04 Å and none at 6.16 Å", "energy_meV_per_magnetic_atom": 2.3}, {"order": "spins opposed in half of the Np–Np pairs at 3.62 Å, half at 5.04 Å and all at 6.16 Å", "energy_meV_per_magnetic_atom": 2.4}, {"order": "spins opposed in all of the Np–Np pairs at 3.62 Å, none at 5.04 Å and none at 6.16 Å", "energy_meV_per_magnetic_atom": 2.7}]}, "structure": {"cell": {"a": 6.159, "b": 7.233, "c": 7.979}, "sites": [["Li", "4e", 0, 0.25, 0.6127], ["Cu", "4c", 0.25, 0.25, 0.25], ["Np", "4a", 0, 0, 0], ["O", "8h", 0, 0.0359, 0.7702], ["O", "8i", 0.2209, 0.25, 0.0192]], "relaxed_in": "r²SCAN", "starting_structure": "a calculated one from the Alexandria database"}, "ground_state": {"method": "r²SCAN", "program": "dft", "energy_above_hull_meV_per_atom": 103}, "notes_on_the_results": {"notes": ["By their coarse meshes of k-points, the list's energies can be several meV off.", "The magnetic order is undecided, since the lowest states are too close to rank with confidence. One of them has opposed spins and no net moment, and the values are for another.", "This is the lowest state found from 13 collinear starts. The list's distances and energies, per Np, are from rougher runs with fewer k-points, on the structure relaxed from parallel spins. With the full k-points, and relaxed only where that promised a gain, the best other state lies 1.2 meV per Np higher. The list leaves out further states, from +2.4 up.", "The minority spin has a gap of 0.57 eV, with the Fermi level within 0.05 eV of its lower edge. r²SCAN puts the filled 5f levels of neptunium too high and the empty ones too low, which can close a gap, and then makes its magnetic order and spin polarisation unreliable.", "Spin–orbit coupling takes the ground state's density of states at the Fermi level from 0.07 to 0.14 per eV per atom."]}}